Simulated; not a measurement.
{"material": "amorphous SiO₂/largely crystalline HfO₂ with an oxide layer of 75% Ta and 25% Dy", "family": "dipole layers between amorphous silica and largely crystalline hafnia", "design": {"dopant": "Dy", "codopant": "Ta", "share": 75}, "added_cations_1e14_per_cm2": {"Dy": 1.81, "Ta": 5.44}, "method": "Learned potentials made this structure. NEP89 quenched the two films, and PET-MAD relaxed them, and then, with every mass set to 25 u, melted the middle of the stack at 5000 K, held it at 3200 K for 4.5 ps, cooled it to 1400 K in 9 ps and then to 100 K, and relaxed it. r²SCAN in our DFT code at 500 eV (PAW, Γ point, dipole correction) then relaxed it for up to 12 steps, towards 0.12 eV/Å. Atoms tagged 0 stayed where the potentials put them, and those tagged 2 moved as one body. The undoped stacks' and crystalline oxides' values were calculated beforehand in our DFT code, with the same PAW files. A threshold shift is the vacuum step of a blank, which is the same stack with a layer of HfO₂, less this stack's. The learned potential is poor for open 4f shells, so it melted Y in place of Dy, and only the DFT relaxation tells the two apart. There Dy is trivalent, with its 4f electrons held in the core, so their levels are left out of the gap.", "check_against_measurements": "This method missed its check: for six elements, differences between mean shifts were 0.32 V off, where 0.25 was allowed and predicting no change gives 0.44. That supports a large change's direction, and not its size. The other quantities are unchecked. Measured with Dy alone, in other stacks: about −0.25 V from a 1 nm cap, of which an unknown share reached the interface (Van Elshocht et al., Journal of Vacuum Science and Technology B 27, 209, 2009).", "limits": "There is no silicon channel, gate metal or fixed charge, and the layer was put at the interface by hand. The potentials have no explicit long-range electrostatics. PET-MAD's energies favour large dipoles more than r²SCAN's do, so it probably exaggerates differences between layers. The slab's free faces can set its gap. The melt's height is fixed by an assumed volume for each oxide, which the added thickness mostly repeats.", "note": "This is one small glass. Its step scatters from glass to glass by 0.6 to 1.2 V, depending on the layer, so only the mean of many is a prediction. A state's shares are as our DFT code divides it among the atoms, and another division would give other shares.", "caution": "Some of these results are doubtful; see the notes after them.", "zero_of_the_shifts": "The blank only adds HfO₂ to HfO₂, which should shift nothing, yet its vacuum step lies 0.26 ± 0.05 V from that of the stack with no layer, for an unknown cause. So the zero of these shifts is unsure by about that much, and those from the blank were mostly more negative than the measured ones. This layer's mean shift is negative from the blank and positive from the stack with no layer, so the calculation doesn't show which way it moves a threshold.", "threshold_shift_of_all_cells_V": {"mean": -0.129, "standard_error": 0.079, "cells": 127, "mean_from_the_stack_with_no_layer": 0.136}, "r2SCAN": {"vacuum_step_hafnia_less_silica_eV": -1.396, "slab_gap_eV": 4.133, "highest_filled_state_shares": {"O": 0.95, "Si": 0.0, "Hf": 0.01, "Ta": 0.03, "Dy": 0.0}, "lowest_empty_state_shares": {"O": 0.36, "Si": 0.01, "Hf": 0.17, "Ta": 0.46, "Dy": 0.0}, "threshold_shift_V": 0.129, "largest_force_left_eV_per_angstrom": 0.103, "dopants": {"Dy": {"effective_coordination_number": 6.63, "oxygen_bond_angstrom": 2.314, "share_of_its_oxygens_on_Si": 0.07, "share_of_its_oxygens_on_Hf": 0.64}, "Ta": {"effective_coordination_number": 4.85, "oxygen_bond_angstrom": 1.936, "share_of_its_oxygens_on_Si": 0.33, "share_of_its_oxygens_on_Hf": 0.41}}, "Si_O_Si_bridges": 43, "oxygens_on_one_Si": 10, "O_O_bonds": 0}, "structure_from_the_learned_potentials": {"cell_angstrom": [10.5, 10.5, 30.0], "elements": "O O Si O O O O O O Si Si O Si Si Si O O O Si O O O Si O O O Si Si O O Si O O O Si O Si O O Si O O O O O Si O Si O Si Si O O Si Si Si O O O O O Si O O O O Si Si O O O O Hf O O Hf Hf O O Hf O O O Hf O O O O O O O O O Hf O O O Hf Hf O O Hf O Hf O O Hf O Hf O Hf O O O Hf O Hf Hf O O O O O Hf Hf O Hf Hf Hf Hf O O O O O O Hf O O O O Hf O O Ta O O O O O Ta O Ta Ta O O O O O Ta O Dy Ta O O O Dy O O O", "tags": "01111011100000101111101111100001011011100010001001100011011011101101010121122121111122211211222211222111122221212111122222112112111111221122222211111111111111111111111111", "positions_angstrom": [[4.499, 5.243, 8.286], [2.081, 2.898, 9.944], [5.436, 4.822, 12.745], [8.902, 3.336, 17.276], [4.725, 8.541, 11.999], [5.368, 9.921, 8.116], [9.978, 5.571, 13.008], [9.076, 0.158, 10.179], [8.287, 6.482, 11.203], [0.792, 3.009, 8.937], [7.914, 2.068, 6.662], [8.447, 5.785, 8.796], [2.76, 0.124, 5.922], [0.438, 2.083, 6.152], [7.691, 6.887, 9.767], [2.792, 8.955, 5.508], [5.041, 4.748, 11.129], [7.831, 8.501, 9.52], [0.963, 8.425, 13.153], [6.106, 6.656, 9.701], [2.237, 8.375, 12.153], [0.823, 3.657, 5.767], [5.015, 7.911, 13.455], [6.464, 0.481, 10.064], [8.461, 10.064, 14.318], [9.261, 1.474, 12.439], [1.734, 2.377, 11.446], [3.788, 9.513, 8.31], [1.086, 4.467, 8.218], [6.609, 2.054, 5.657], [2.963, 7.455, 6.339], [3.561, 6.79, 10.375], [4.731, 3.863, 6.032], [1.531, 4.284, 14.262], [4.754, 5.796, 9.854], [4.02, 1.155, 5.503], [0.166, 4.193, 13.393], [0.96, 7.548, 14.545], [3.85, 8.025, 14.572], [8.201, 5.135, 7.339], [9.337, 1.757, 5.909], [6.716, 5.608, 6.77], [0.931, 0.979, 11.201], [8.079, 3.522, 7.366], [2.84, 0.066, 7.541], [6.01, 0.874, 8.532], [6.938, 4.254, 13.118], [5.057, 2.26, 6.19], [9.622, 5.495, 6.568], [9.863, 1.346, 10.908], [7.758, 3.871, 14.487], [3.342, 8.028, 7.816], [1.396, 0.926, 5.462], [5.08, 5.308, 6.757], [3.431, 8.281, 11.061], [9.197, 6.847, 12.465], [7.493, 1.018, 7.853], [2.918, 2.228, 12.499], [2.823, 3.242, 16.346], [1.676, 6.366, 6.356], [5.396, 6.363, 13.218], [7.641, 8.99, 13.487], [9.957, 2.631, 9.85], [4.261, 6.503, 5.959], [3.421, 9.427, 9.907], [9.396, 3.482, 14.241], [0.707, 5.04, 6.706], [7.675, 9.884, 10.403], [0.707, 1.94, 7.734], [0.631, 3.444, 12.046], [5.08, 1.998, 7.803], [7.503, 9.439, 11.938], [9.075, 4.798, 22.999], [9.165, 2.346, 20.658], [5.558, 2.362, 17.381], [3.824, 2.211, 24.105], [7.324, 2.212, 24.107], [3.591, 2.59, 18.845], [5.573, 6.16, 24.48], [2.047, 9.153, 18.874], [2.12, 10.322, 20.814], [0.238, 5.278, 16.394], [5.632, 10.338, 20.751], [7.577, 1.893, 17.007], [0.32, 8.934, 22.723], [9.076, 3.355, 24.529], [3.823, 8.933, 22.72], [2.038, 2.392, 20.802], [3.813, 5.038, 19.012], [3.828, 6.212, 22.521], [7.074, 7.834, 18.627], [7.368, 0.164, 18.534], [7.318, 8.932, 22.722], [9.068, 10.046, 23.006], [7.322, 6.213, 22.521], [9.069, 0.912, 24.479], [0.434, 2.634, 18.838], [0.32, 6.567, 20.393], [5.571, 10.05, 23.009], [7.328, 3.683, 22.713], [2.073, 3.353, 24.523], [0.312, 1.116, 20.405], [5.454, 2.344, 20.608], [5.436, 3.643, 19.116], [9.106, 7.595, 20.267], [0.324, 6.214, 22.52], [5.576, 4.8, 22.998], [5.572, 0.915, 24.486], [0.32, 7.457, 24.109], [8.989, 10.362, 20.841], [3.822, 7.458, 24.109], [7.423, 5.306, 18.58], [9.068, 8.601, 24.534], [5.711, 5.08, 20.748], [9.178, 3.803, 19.251], [2.109, 5.172, 20.944], [7.284, 6.528, 20.37], [0.322, 2.21, 24.103], [2.071, 6.158, 24.476], [3.826, 3.682, 22.711], [2.072, 0.911, 24.476], [0.32, 0.963, 22.52], [7.353, 2.752, 19.067], [7.39, 1.167, 20.427], [7.318, 7.457, 24.11], [7.157, 2.562, 15.179], [2.057, 3.878, 19.426], [2.071, 10.045, 23.004], [5.56, 9.171, 19.006], [3.862, 6.54, 20.367], [0.579, 9.918, 13.665], [0.374, 5.084, 19.072], [1.88, 1.064, 17.197], [0.329, 10.234, 18.94], [3.829, 0.963, 22.522], [2.071, 8.601, 24.532], [3.732, 1.201, 20.464], [8.954, 5.121, 20.852], [7.319, 0.963, 22.523], [0.324, 3.683, 22.709], [5.569, 8.604, 24.538], [2.075, 4.797, 22.998], [9.072, 6.16, 24.478], [5.574, 3.357, 24.524], [3.604, 1.522, 17.002], [9.412, 1.157, 16.014], [2.363, 8.904, 16.846], [5.567, 7.664, 20.616], [6.18, 8.797, 14.12], [3.938, 7.889, 18.702], [2.982, 2.888, 14.329], [3.803, 0.057, 18.764], [0.976, 6.905, 16.394], [7.398, 6.388, 16.93], [10.302, 7.958, 12.109], [0.556, 7.679, 18.238], [8.796, 7.583, 16.71], [1.056, 1.845, 14.523], [7.672, 5.147, 15.526], [9.935, 0.824, 14.144], [2.045, 7.663, 20.375], [0.434, 2.859, 16.452], [4.003, 7.986, 16.458], [5.159, 9.399, 16.968], [5.615, 6.749, 16.566], [4.394, 4.013, 13.725], [9.058, 8.98, 18.525], [3.882, 1.359, 15.112], [8.278, 7.497, 13.615], [2.734, 6.387, 16.603]]}, "structure_after_r2SCAN": {"cell_angstrom": [10.5, 10.5, 30.0], "elements": "O O Si O O O O O O Si Si O Si Si Si O O O Si O O O Si O O O Si Si O O Si O O O Si O Si O O Si O O O O O Si O Si O Si Si O O Si Si Si O O O O O Si O O O O Si Si O O O O Hf O O Hf Hf O O Hf O O O Hf O O O O O O O O O Hf O O O Hf Hf O O Hf O Hf O O Hf O Hf O Hf O O O Hf O Hf Hf O O O O O Hf Hf O Hf Hf Hf Hf O O O O O O Hf O O O O Hf O O Ta O O O O O Ta O Ta Ta O O O O O Ta O Dy Ta O O O Dy O O O", "tags": "01111011100000101111101111100001011011100010001001100011011011101101010121122121111122211211222211222111122221212111122222112112111111221122222211111111111111111111111111", "positions_angstrom": [[4.499, 5.243, 8.286], [2.153, 2.838, 9.825], [5.661, 4.991, 12.597], [9.139, 3.654, 17.028], [4.862, 8.692, 11.884], [5.368, 9.921, 8.116], [10.371, 5.828, 12.592], [9.122, 0.263, 10.164], [8.397, 6.686, 11.101], [0.792, 3.009, 8.937], [7.914, 2.068, 6.662], [8.447, 5.785, 8.796], [2.76, 0.124, 5.922], [0.438, 2.083, 6.152], [7.747, 6.997, 9.671], [2.792, 8.955, 5.508], [5.236, 4.839, 11.013], [7.9, 8.609, 9.403], [1.092, 8.607, 13.071], [6.157, 6.793, 9.581], [2.35, 8.363, 12.106], [0.823, 3.657, 5.767], [5.19, 8.07, 13.333], [6.484, 0.51, 10.061], [8.754, 10.074, 14.226], [9.355, 1.605, 12.452], [1.853, 2.4, 11.351], [3.788, 9.513, 8.31], [1.086, 4.467, 8.218], [6.609, 2.054, 5.657], [2.963, 7.455, 6.339], [3.664, 6.844, 10.36], [4.731, 3.863, 6.032], [1.785, 4.505, 14.018], [4.845, 5.879, 9.784], [4.02, 1.155, 5.503], [0.411, 4.443, 13.165], [1.029, 7.699, 14.426], [3.995, 8.234, 14.4], [8.201, 5.135, 7.339], [9.337, 1.757, 5.909], [6.716, 5.608, 6.77], [0.983, 1.027, 11.189], [8.079, 3.522, 7.366], [2.84, 0.066, 7.541], [6.01, 0.874, 8.532], [7.195, 4.517, 12.926], [5.057, 2.26, 6.19], [9.622, 5.495, 6.568], [9.916, 1.424, 10.914], [7.996, 4.167, 14.305], [3.342, 8.028, 7.816], [1.396, 0.926, 5.462], [5.08, 5.308, 6.757], [3.536, 8.336, 11.023], [9.39, 7.045, 12.295], [7.493, 1.018, 7.853], [3.092, 2.303, 12.339], [3.039, 3.513, 16.093], [1.676, 6.366, 6.356], [5.542, 6.52, 13.08], [7.858, 9.046, 13.409], [9.974, 2.703, 9.864], [4.261, 6.503, 5.959], [3.413, 9.48, 9.888], [9.628, 3.902, 14.073], [0.707, 5.04, 6.706], [7.74, 9.952, 10.343], [0.707, 1.94, 7.734], [0.797, 3.521, 11.911], [5.08, 1.998, 7.803], [7.639, 9.475, 11.872], [9.301, 5.395, 22.716], [9.39, 2.899, 20.377], [5.761, 2.75, 17.148], [4.05, 2.808, 23.821], [7.55, 2.809, 23.823], [3.815, 3.09, 18.581], [5.798, 6.757, 24.196], [2.24, 9.741, 18.554], [2.338, 10.909, 20.513], [0.483, 5.466, 16.241], [5.873, 10.883, 20.49], [7.777, 2.251, 16.813], [0.546, 9.532, 22.44], [9.302, 3.953, 24.245], [4.049, 9.531, 22.437], [2.27, 2.968, 20.55], [4.046, 5.54, 18.76], [4.053, 6.809, 22.238], [7.308, 8.284, 18.279], [7.573, 0.596, 18.286], [7.544, 9.53, 22.438], [9.294, 10.644, 22.723], [7.547, 6.811, 22.238], [9.295, 1.509, 24.195], [0.68, 3.146, 18.576], [0.575, 7.144, 20.108], [5.797, 10.647, 22.726], [7.554, 4.281, 22.429], [2.298, 3.95, 24.239], [0.529, 1.656, 20.128], [5.665, 2.904, 20.365], [5.652, 4.141, 18.849], [9.322, 8.142, 19.972], [0.55, 6.811, 22.236], [5.802, 5.397, 22.714], [5.798, 1.512, 24.202], [0.546, 8.054, 23.826], [9.21, 10.933, 20.598], [4.048, 8.055, 23.826], [7.676, 5.742, 18.296], [9.293, 9.199, 24.25], [5.944, 5.63, 20.457], [9.402, 4.314, 18.961], [2.343, 5.754, 20.654], [7.528, 7.043, 20.086], [0.548, 2.808, 23.82], [2.297, 6.755, 24.192], [4.052, 4.279, 22.428], [2.298, 1.508, 24.193], [0.545, 1.56, 22.236], [7.554, 3.228, 18.803], [7.611, 1.68, 20.169], [7.544, 8.055, 23.827], [7.43, 2.815, 14.945], [2.288, 4.409, 19.161], [2.297, 10.642, 22.721], [5.814, 9.661, 18.736], [4.087, 7.077, 20.083], [0.914, 10.109, 13.637], [0.587, 5.612, 18.846], [2.145, 1.386, 17.162], [0.475, 10.706, 18.726], [4.055, 1.56, 22.238], [2.297, 9.198, 24.248], [3.96, 1.751, 20.198], [9.144, 5.657, 20.566], [7.545, 1.561, 22.239], [0.55, 4.28, 22.426], [5.795, 9.202, 24.255], [2.301, 5.394, 22.714], [9.298, 6.757, 24.194], [5.8, 3.955, 24.241], [3.874, 1.857, 16.816], [9.611, 1.347, 15.905], [2.585, 9.387, 16.581], [5.82, 8.208, 20.325], [6.388, 8.893, 14.04], [4.164, 8.379, 18.443], [3.19, 3.08, 14.114], [4.124, 0.537, 18.54], [1.037, 7.16, 16.267], [7.604, 6.781, 16.662], [10.354, 8.316, 12.046], [0.774, 8.168, 18.036], [9.176, 7.819, 16.482], [1.216, 2.057, 14.368], [7.81, 5.417, 15.369], [10.156, 0.933, 14.078], [2.286, 8.25, 20.106], [0.669, 3.118, 16.258], [4.162, 8.371, 16.286], [5.346, 9.823, 16.698], [5.803, 7.125, 16.373], [4.653, 4.126, 13.543], [9.287, 9.414, 18.174], [4.061, 1.563, 14.942], [8.461, 7.526, 13.529], [2.842, 6.822, 16.529]]}, "notes_on_the_results": {"known_limit": "Where our DFT code holds a lanthanide's 4f shell in the core, it uses pslibrary's PAW files with an added f projector. That projector was set by agreement with VASP, so a repeat in VASP isn't wholly independent. "}, "run_times": ["melt and quench of 2 cells with the learned potential PET-MAD, 64 runs (170 atoms): 2,599 to 6,915 s each on 4 vCPUs (AMD EPYC, Intel Xeon).", "r²SCAN relaxation in our DFT code, 128 runs (170 atoms): 125 to 1,267 s each on 16 vCPUs (AMD EPYC, Intel Xeon).", "HSE06 single point in our DFT code, 4 runs (170 atoms): 543 to 1,200 s each on 16 vCPUs (AMD EPYC, Intel Xeon)."]}